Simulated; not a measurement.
{"material": "amorphous Si₄₅Y₃₅B₂₀ oxynitride with 20% N", "nominal_atomic_percent": {"B": 7.79, "N": 12.21, "O": 48.85, "Si": 17.52, "Y": 13.63}, "how_its_cells_were_made": "The learned potential PET-MAD-S 1.6 cooled 6 melts of about 100 atoms (starting temperature 3900 to 4400 K) at 110 to 120 K/ps, with its pressure corrected to DFT's, to 45% of their starting temperature, and then to 300 K in a few ps. VASP, in r²SCAN+rVV10 without spin, then relaxed each glass's atoms and volume at 0 K. Springs kept the hot anions from pairing. So fast a quench leaves more disorder than a real glass has, and the composition may really crystallise or unmix.", "caution": "Some of these results are doubtful; see the notes after them.", "cell": "Number 4 of 6. One cell's values scatter about the glass's.", "atoms_in_the_cell": {"B": 8, "N": 13, "O": 48, "Si": 18, "Y": 13}, "structure": {"method": "A learned potential's quench, last relaxed in r²SCAN+rVV10 by our DFT code.", "cubic_cell_side_angstrom": 10.82, "positions_angstrom": {"B": [[4.37, 2.58, 5.09], [10.38, 0.78, 3.21], [5.0, 4.59, 6.4], [9.74, 0.32, 0.87], [3.49, 4.22, 9.53], [10.22, 6.02, 7.84], [8.18, 0.05, 7.76], [0.96, 9.8, 6.41]], "N": [[7.62, 6.37, 9.66], [7.16, 6.34, 1.67], [4.75, 1.62, 4.25], [6.73, 5.05, 4.09], [4.92, 4.13, 9.72], [0.92, 9.07, 7.61], [9.54, 5.9, 2.81], [0.17, 3.69, 1.77], [5.23, 4.25, 1.77], [4.42, 5.87, 6.55], [2.49, 4.01, 8.59], [4.09, 3.57, 5.89], [8.01, 3.63, 1.97]], "O": [[1.51, 6.68, 5.0], [1.23, 8.37, 2.86], [8.93, 9.72, 7.59], [5.07, 6.53, 0.09], [9.17, 8.37, 1.4], [4.28, 8.32, 5.92], [4.76, 0.3, 6.63], [6.53, 1.39, 2.46], [2.32, 1.2, 8.25], [8.89, 4.11, 5.67], [3.01, 7.5, 8.31], [6.36, 4.3, 6.59], [7.7, 3.68, 9.37], [0.3, 0.19, 6.34], [4.95, 10.28, 1.11], [0.78, 6.25, 7.62], [2.56, 2.99, 2.91], [3.1, 10.7, 2.83], [9.38, 0.33, 3.99], [0.32, 1.8, 3.73], [6.4, 2.16, 0.09], [6.88, 10.55, 8.19], [10.26, 8.13, 4.78], [3.17, 1.8, 10.76], [7.33, 2.35, 4.91], [9.3, 6.68, 7.15], [0.7, 4.18, 4.47], [0.41, 2.42, 9.34], [10.64, 0.3, 1.92], [1.7, 9.41, 5.25], [0.91, 2.98, 6.78], [5.79, 2.07, 8.33], [6.57, 8.54, 0.04], [6.72, 10.54, 4.35], [10.03, 10.44, 10.59], [3.02, 4.86, 10.81], [3.08, 8.5, 1.08], [2.0, 10.24, 10.11], [4.43, 10.79, 9.21], [8.76, 1.23, 7.51], [7.16, 7.96, 6.0], [5.41, 7.93, 8.3], [7.72, 8.14, 3.43], [4.83, 8.76, 3.2], [9.93, 5.01, 8.73], [9.47, 4.92, 0.21], [0.88, 7.48, 9.91], [8.49, 0.92, 1.05]], "Si": [[7.46, 2.17, 1.33], [3.87, 9.5, 2.08], [1.04, 8.12, 4.4], [1.02, 3.25, 3.15], [2.95, 0.65, 9.69], [4.31, 7.38, 7.24], [7.31, 4.01, 5.29], [9.52, 4.51, 1.83], [8.56, 7.19, 2.32], [6.2, 3.05, 9.52], [1.57, 2.67, 8.21], [4.63, 4.97, 0.41], [6.71, 6.91, 0.14], [6.4, 1.27, 4.14], [5.44, 0.54, 8.01], [8.55, 5.02, 9.67], [1.37, 7.67, 8.38], [6.7, 4.81, 2.42]], "Y": [[3.87, 10.2, 4.94], [2.23, 4.87, 6.17], [0.74, 8.86, 0.84], [4.07, 1.89, 1.92], [0.04, 0.07, 8.62], [5.82, 7.19, 4.58], [9.99, 2.1, 5.75], [4.35, 8.69, 10.13], [8.58, 9.39, 5.17], [7.58, 7.98, 8.08], [0.8, 4.31, 10.46], [6.97, 9.73, 1.94], [10.08, 5.87, 4.94]]}}, "density": {"method": "The volume that VASP's r²SCAN+rVV10 gave after the learned potential's quench.", "known_error": "It was 4% from the measured density (root mean square) in 45 oxide glasses and dense films.", "g_per_cm3": 3.54}, "thermal_conductivity": {"method": "Calculated by the harmonic theory of Allen and Feldman, in r²SCAN+rVV10 without spin, by our plane-wave PAW DFT code. That relaxed the cell's atoms again at its volume, to 0.003 eV/Å, and found its force constants by perturbation theory, at 500 eV and Γ. They were interpolated to 4×4×4 wavevectors, with the long-ranged forces of the Born charges. A mode's diffusivity sums its couplings to the others by the heat flux, and we gave that sum's delta function a Gaussian's standard deviation of 1.4 meV, which is four spacings of the lower half of the modes. The modes have Bose–Einstein statistics, and the structure is frozen at every temperature. Anharmonicity, the long free paths of sound waves, any electrons' heat and a film's interfaces are left out.", "known_error": "It usually reads low, and it failed its check on films. For about 55 bulk oxide glasses at room temperature, it gave a median 0.8 of the measured value, and 0.65 to 1.1 for eight in ten. About a quarter of those were measured as diffusivities, which we multiplied by our own heat capacities. For 19 oxide and nitride films the median was 0.8 too, but that range was 0.5 to 1.6, and it predicted the changes between one laboratory's films no better than assuming none. In–Zn and In–Ga–Zn oxides read 0.45 to 0.75, and no oxide of Hf or Zr could be checked. Other temperatures are nearly unchecked, and the cold values can be much lower still, as Si₃N₄'s was at 100 K.", "at_300_k_w_per_m_k": 0.732, "along_x_y_and_z_at_300_k_w_per_m_k": [0.764, 0.691, 0.742], "by_temperature_w_per_m_k": {"100 K": 0.411, "150 K": 0.543, "200 K": 0.629, "250 K": 0.689, "300 K": 0.732, "400 K": 0.791, "500 K": 0.826, "600 K": 0.849}}, "dielectric_response": {"method": "Perturbation theory in r²SCAN+rVV10 by our DFT code, on a shifted 2×2×2 mesh, with the ions' part from the harmonic modes at Γ. One soft mode can dominate that part in a cell.", "known_error": "These weren't themselves checked against measurements. In 356 oxide cells both constants were a median 2% above those of a method in VASP, whose static constant erred by about 25% against measured oxides. That one was 1.6 to 1.8 times too high for five of nine films with much La or Zr, and only 0.4 to 0.6 of the four highest measured constants, those of Nb₂O₅, SrTa₂O₆, LaLuO₃ and a bismuth borate.", "electronic_dielectric_constant": 3.19, "static_dielectric_constant": 11.3, "mean_born_charges_e": {"B": 2.14, "N": -2.27, "O": -1.95, "Si": 3.2, "Y": 3.73}}, "notes_on_the_results": {"caution": ["In this cell, as last relaxed in r²SCAN+rVV10 by our DFT code, boron has only two neighbours within 2 Å at 1 of 8 sites. The learned potential's fast quench often leaves such atoms, which a real glass needn't have. In r²SCAN+rVV10, cells with them typically have a harmonic mode at 1,800 to 2,100 cm⁻¹, which cells without them lack."]}, "run_times": ["r²SCAN+rVV10 relaxation, perturbation theory with a field and Allen–Feldman sums in our DFT code (100 atoms): 314 s on 16 vCPUs (AMD EPYC)."]}